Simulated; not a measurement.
{"formula": "BaO2", "space_group": "I4/mmm", "property": "the electronic and static permittivities, Born charges and optical vibrations at Γ", "method": {"name": "the dielectric response, starting from the crystal as relaxed in r²SCAN+rVV10", "program": "our DFT code", "run_in": "r²SCAN+rVV10", "as_run": ["Our DFT code calculated the response to a field by perturbation theory in r²SCAN, and the vibrations at Γ from displacements in r²SCAN+rVV10, for the relaxed crystal."], "by_quantity": ["birefringence: r²SCAN, of the electrons alone, at long wavelengths; in size", "electronic permittivity: r²SCAN", "refractive index: r²SCAN, of the electrons alone, at long wavelengths"], "in_general": "Perturbation theory gives the electronic permittivity and, except in most magnets, the Born charges. Where it can't take the ground state's functional, another stands in. Harmonic vibrations give the ions' part. Against measurements, r²SCAN's electronic permittivity was typically 5% off (HSE06's 2%), at worst 31% high or 66% low, and the top frequency 3%. Across 120 crystals, r²SCAN's static permittivity was typically 4% off below 20, and 21% above. Our DFT code gives the electrons' response and force constants. A repeat uses VASP. Our own scripts take slopes where runs give only forces or Berry phases, impose symmetry and sum rules, find the modes, and apply Gonze and Lee's formulas."}, "notes": ["Our DFT code calculated the response to a field by perturbation theory in r²SCAN, and the vibrations at Γ from displacements in r²SCAN+rVV10, for the relaxed crystal."], "structure": {"cell": {"a": 3.791, "c": 6.812}, "sites": [["Ba", "2a", 0, 0, 0], ["O", "4e", 0, 0, 0.3914]], "relaxed_in": "r²SCAN+rVV10", "starting_structure": "a measured one from the Crystallography Open Database"}, "values": {"electronic_permittivity": "3.38 (in r²SCAN)", "static_permittivity": 13.0, "refractive_index": "1.838 (in r²SCAN)", "birefringence": "0.077 (in r²SCAN)", "lowest_optical_vibration_at_Γ_in_cm⁻¹": 179, "highest_vibration_at_Γ_without_the_longitudinal_shift_in_cm⁻¹": 911, "highest_vibration_at_Γ_with_the_longitudinal_shift_in_cm⁻¹": 911}, "notes_on_the_results": {"notes": ["Electronic permittivity ε∞, with the ions held: 3.28 in the plane of a and b and 3.57 along c, with a mean of 3.38. Well below the gap and above the vibrations, the mean gives a refractive index of 1.838, and the birefringence is 0.077, with the higher index for a field along c.", "Born charges in e, as means over directions: Ba +2.86, O −1.43.", "Static permittivity, with the ions free and the cell held: 13.5 in the plane of a and b and 12.0 along c, with a mean of 13.0. Of the 9.60 that the ions add to the mean, 6.79 comes from the vibration at 179 cm⁻¹ (kinetic energy 81% O and 19% Ba) and 2.81 from that at 189 cm⁻¹ (81% O and 19% Ba). The polar vibrations' mean frequency, weighted by what each adds and taken over inverse squares, is 182 cm⁻¹.", "Optical vibrations at Γ, without the longitudinal shift, in cm⁻¹: 179* (×2), 189*, 201 (×2), 911. Those marked * are infrared-active. The lowest one's kinetic energy is 81% O and 19% Ba, and the highest one's 100% O. With the field that a long polar wave brings, the polar vibrations reach 362 cm⁻¹ at most, so the highest frequency is still the 911 of one that isn't polar."]}, "run_times": {"this_calculation": ["Our DFT code, r²SCAN+rVV10 finite-difference Γ-point phonons with their ground state (3 atoms, 7×7×7 k-mesh): 74 s on 4 vCPUs (Intel Xeon).", "Our DFT code, r²SCAN DFPT permittivity and Born charges with their ground state (3 atoms, 7×7×7 k-mesh): 23 s on 4 vCPUs (Intel Xeon).", "Together these used 6.5 vCPU-minutes."]}}